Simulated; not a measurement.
{"formula": "Hf6C3ON2", "space_group": "C2/m", "property": "relaxed structure and formation energy", "method": {"name": "r²SCAN", "program": "dft", "known_error": "On compounds other than oxides and halides in our tests, it missed measured formation enthalpies by 0.06 eV per atom and volumes by 1.6% on average. Its competing phases and elements may have used any of our builds. Put on one zero, their energies agreed within 0.13 meV per atom in nine of ten, but about one magnetic run in fifty ended in another state."}, "notes": ["A learned potential took the relaxation's first steps, and DFT finished it. No distortion of lower symmetry was looked for, except any that an order of spins or orbitals brings, so the crystal may be unstable against one.", "The values with spin–orbit coupling rest on a further run, with no atom moved. All the others leave it out.", "The hull is built from a list of measured and predicted phases of these elements, in the same method. Most of those were relaxed by a learned potential and then loosely by DFT, which in a few left the potential's cell as it was.", "In our tests the cohesive energies of 22 transition metals missed by 0.4 eV per atom on average, and a compound carries its elements' errors in proportion.", "The states at the Fermi level are averaged over about 0.1 eV.", "A label such as Hf1 counts that element's sites, in the structure's order.", "The formation energy is relative to hcp Hf, graphite, O₂ molecules and N₂ molecules.", "Our list of phases has no other structure of this formula, so none was compared."], "values": {"formation_energy_eV_per_atom": -1.679, "energy_above_hull_meV_per_atom": 38, "cohesive_energy_eV_per_atom": 7.8, "band_gap_eV": 0.0, "states_at_fermi_level_per_eV_per_atom": 0.22, "unenhanced_sommerfeld_coefficient_mJ_per_K2_per_mol_of_atoms": 0.52, "density_g_per_cm3": 13.17, "volume_Å3_per_atom": 12.09, "magnetic_order": "none", "formation_energy_with_spin_orbit_eV_per_atom": -1.674, "band_gap_with_spin_orbit_eV": 0.0, "states_at_fermi_level_with_spin_orbit_per_eV_per_atom": 0.22, "dimensions_of_bonding": 3, "is_polar": false, "nearest_neighbours_Å": {"Hf–C": 2.23, "Hf–N": 2.29, "Hf–O": 2.36}, "neighbours": {"Hf1": "3 C (2 at 2.29 and 1 at 2.30 Å) and 3 N at 2.32 Å [HfC₃N₃ octahedron]", "Hf2": "3 C (1 at 2.24 and 2 at 2.28 Å), 2 N at 2.29 Å and 1 O at 2.36 Å [HfC₃N₂O octahedron]", "Hf3": "3 C (2 at 2.23 and 1 at 2.26 Å), 1 N at 2.29 Å and 2 O at 2.37 Å [HfC₃NO₂ octahedron, angles 86 to 93°]", "C1 and C2": "6 Hf at 2.23 to 2.30 Å", "O": "6 Hf (2 at 2.36 and 4 at 2.37 Å)", "N": "6 Hf (3 at 2.29 and 3 at 2.32 Å)"}, "shortest_distances_of_other_pairs_Å": {"Hf–Hf": 3.05}, "lowest_mixture_of_other_formulas": [{"formula": "Hf3C2N", "space_group": "Immm", "share_of_atoms": 0.625, "formation_energy_eV_per_atom": -1.428, "structure_is_from": "Alexandria"}, {"formula": "Hf2CN", "space_group": "I4_1/amd", "share_of_atoms": 0.167, "formation_energy_eV_per_atom": -1.568, "structure_is_from": "our own calculations"}, {"formula": "HfO2", "space_group": "P2_1/c", "share_of_atoms": 0.125, "formation_energy_eV_per_atom": -3.802, "structure_is_from": "the Materials Project"}, {"formula": "Hf3N", "space_group": "P6_322", "share_of_atoms": 0.083, "formation_energy_eV_per_atom": -1.051, "structure_is_from": "Alexandria"}], "energy_above_that_mixture_meV_per_atom": 38}, "structure": {"cell": {"a": 14.162, "b": 3.24, "c": 6.505, "beta": 103.49}, "sites": [["Hf", "4i", 0.1669, 0, 0.0853], ["Hf", "4i", 0.1717, 0, 0.5831], ["Hf", "4i", 0.4984, 0, 0.7646], ["C", "2a", 0, 0, 0], ["C", "4i", 0.3343, 0, 0.6657], ["O", "2c", 0, 0, 0.5], ["N", "4i", 0.3355, 0, 0.1711]], "relaxed_in": "r²SCAN", "before_relaxation": {"source": "a calculated one from the Alexandria database", "space_group": "C2/m", "cell": {"a": 14.22, "b": 3.248, "c": 6.51, "beta": 103.37}, "sites": [["Hf", "4i", 0.1668, 0, 0.0846], ["Hf", "4i", 0.172, 0, 0.584], ["Hf", "4i", 0.4985, 0, 0.7633], ["C", "2a", 0, 0, 0], ["C", "4i", 0.3345, 0, 0.6657], ["O", "2c", 0, 0, 0.5], ["N", "4i", 0.3355, 0, 0.1712]]}}, "notes_on_the_results": {"notes": ["Through its 3 C and 3 N, Hf1 shares edges with 12 Hf, and corners with 6 Hf (Hf–C/N–Hf 177 to 180°). Through its 3 C, 1 O and 2 N, Hf2 shares edges with 12 Hf, and corners with 6 Hf (Hf–C/N/O–Hf 177 to 180°). Through its 3 C, 2 O and 1 N, Hf3 shares edges with 12 Hf, and corners with 6 Hf (Hf–C/N/O–Hf 177 to 180°).", "No lower state came from starting with parallel spins."]}, "run_times": {"relaxation_and_ground_state": ["The learned potential PET-MAD, first guess at the structure, which DFT may not use (12 atoms): 11 s on 4 vCPUs (AMD EPYC).", "r²SCAN single point, 2 runs (12 atoms): 15 s (240 k-points, light settings) and 23 s (80 k-points, spin-polarised) on 4 vCPUs (AMD EPYC).", "r²SCAN single point, 3 runs (12 atoms): from 11 s (240 k-points, spin-polarised, light settings) to 14 s (600 k-points) on 16 vCPUs (AMD EPYC), summing to 36 s.", "r²SCAN relaxation, 2 runs (12 atoms): 18 s (288 k-points, 6 steps) and 23 s (600 k-points, 4 steps) on 16 vCPUs (AMD EPYC).", "r²SCAN single point with band energies (12 atoms, 288 k-points, bands at 404 k-points): 21 s on 16 vCPUs (AMD EPYC).", "r²SCAN single point with density of states (12 atoms, 135 k-points, 1,080-point k-mesh for the density of states): 10 s on 16 vCPUs (AMD EPYC).", "r²SCAN+SOC single point with density of states (12 atoms, 135 k-points, 1,080-point k-mesh for the density of states): 55 s on 16 vCPUs (AMD EPYC).", "Together these used 47 vCPU-minutes."]}}